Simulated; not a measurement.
{"formula": "Na4AuTl", "space_group": "Fmmm", "property": "plasma frequency and Fermi velocity", "method": {"name": "r²SCAN", "program": "The DFT code and BoltzTraP2 26.3.1", "known_error": "In our tests on 28 metals, its plasma frequencies missed the measured ones by 13% in the median and were mostly too high, most of all in the magnets Fe and FeSn, at 1.7 and 2.6 times the measured."}, "notes": ["BoltzTraP2 interpolated the bands from 903 irreducible k-points. The sums over the Fermi surface are at 300 K, without spin–orbit coupling. The plasma frequency is Drude's, unscreened. All electrons are taken to have one mean free path λ, which isn't calculated. Correlations that make electrons heavier are left out."], "values": {"plasma_frequency_eV": 3.78, "rms_fermi_velocity_1e5_m_per_s": 6.96, "resistivity_times_mean_free_path_1e-16_ohm_m2": 25.9, "lowest_plasma_frequency_eV": 2.97, "highest_plasma_frequency_eV": 4.73, "resistivity_times_mean_free_path_along_best_axis_1e-16_ohm_m2": 18.3, "resistivity_times_mean_free_path_along_worst_axis_1e-16_ohm_m2": 37.7}, "structure": {"cell": {"a": 5.485, "b": 9.877, "c": 23.288}, "sites": [["Na", "8h", 0, 0.164, 0], ["Na", "8i", 0, 0, 0.2949], ["Na", "16m", 0, 0.1676, 0.138], ["Au", "8f", 0.25, 0.25, 0.25], ["Tl", "8i", 0, 0, 0.4343]], "relaxed_in": "r²SCAN", "starting_structure": "a calculated one from the Materials Project"}, "ground_state": {"method": "r²SCAN", "program": "dft", "energy_above_hull_meV_per_atom": 1, "magnetic_order": "none"}, "notes_on_the_results": {"notes": ["The plasma frequency is 4.73 eV along a, 3.42 along b and 2.97 along c, with a root mean square of 3.78. On their own k-mesh, these sums have 0.30 states per eV and atom at the Fermi level.", "The resistivity times λ is 18.3 × 10⁻¹⁶ Ω m² along a, 28.8 along b and 37.7 along c, with a harmonic mean of 25.9."]}, "run_times": {"this_property": ["r²SCAN single point with band energies, 7 runs (12 atoms, 160 k-points): from 11 s (bands at 58 k-points) to 36 s (bands at 903 k-points) on 16 vCPUs (AMD EPYC), summing to 2.5 min.", "BoltzTraP2, band interpolation and Boltzmann transport, 4 runs (12 atoms, 7 bands): from 5 s (58 irreducible k-points) to 9 s (903 irreducible k-points) on 4 vCPUs (Intel Xeon), summing to 26 s.", "Together these used 42 vCPU-minutes."]}}